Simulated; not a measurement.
{"formula": "La5Rh2Ag", "space_group": "I4/mcm", "property": "plasma frequency and Fermi velocity", "method": {"name": "r²SCAN", "program": "The DFT code and BoltzTraP2 26.3.1", "known_error": "In our tests on 28 metals, its plasma frequencies missed the measured ones by 13% in the median and were mostly too high, most of all in the magnets Fe and FeSn, at 1.7 and 2.6 times the measured."}, "notes": ["BoltzTraP2 interpolated the bands from 851 irreducible k-points. The sums over the Fermi surface are at 300 K, without spin–orbit coupling. The plasma frequency is Drude's, unscreened. All electrons are taken to have one mean free path λ, which isn't calculated. Correlations that make electrons heavier are left out.", "These are the figures of the magnetic order that is given, and can change much with that order."], "caution": "The crystal's structure or ground state is in some doubt; see the notes after the results.", "structure": {"cell": {"a": 8.018, "c": 14.213}, "sites": [["La", "4c", 0, 0, 0], ["La", "16l", 0.1623, 0.6623, 0.1335], ["Rh", "8h", 0.3616, 0.8616, 0], ["Ag", "4a", 0, 0, 0.25]], "relaxed_in": "r²SCAN", "starting_structure": "a calculated one from the Alexandria database"}, "values": {"plasma_frequency_eV": 2.39, "rms_fermi_velocity_1e5_m_per_s": 2.49, "resistivity_times_mean_free_path_1e-16_ohm_m2": 23.8, "lowest_plasma_frequency_eV": 2.27, "highest_plasma_frequency_eV": 2.45, "resistivity_times_mean_free_path_along_best_axis_1e-16_ohm_m2": 22.8, "resistivity_times_mean_free_path_along_worst_axis_1e-16_ohm_m2": 25.9, "spin_polarisation_of_current_percent": -4}, "ground_state": {"method": "r²SCAN", "program": "dft", "energy_above_hull_meV_per_atom": 25, "magnetic_order": "ferromagnetic"}, "notes_on_the_results": {"notes": ["The plasma frequency is 2.45 eV in the ab plane and 2.27 along c, with a root mean square of 2.39.", "The resistivity times λ is 22.8 × 10⁻¹⁶ Ω m² in the ab plane and 25.9 along c, with a harmonic mean of 23.8.", "The mean plasma frequency is 1.65 eV for the majority spin and 1.72 eV for the minority spin, which add in squares. In these sums the two spins have 0.55 and 0.45 states per eV and atom, with root-mean-square velocities of 2.33 and 2.69 × 10⁵ m/s. With one relaxation time, the current's spin polarisation is 4%, in favour of the minority spin.", "The remaining notes are on the crystal's structure and ground state.", "DFT often gives a metal weak moments that the real one lacks, so this one's may not be real."]}, "run_times": {"this_property": ["r²SCAN single point with band energies, 10 runs (16 atoms, 200 k-points, spin-polarised): from 56 s (bands at 27 k-points) to 3.9 min (bands at 320 k-points) on 16 vCPUs (AMD EPYC), summing to 24 min.", "BoltzTraP2, band interpolation and Boltzmann transport, 5 runs (16 atoms): from 4 s (21 bands, 27 irreducible k-points) to 11 s (22 bands, 851 irreducible k-points) on 4 vCPUs (Intel Xeon), summing to 28 s.", "Together these used 6.3 vCPU-hours."]}}